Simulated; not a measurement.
{"material": "monolayer WSSe (Se side down) on Sb(01-12)", "family": "contacts to monolayer semiconductors", "design": {"channel": "Se-down-WSSe", "contact": "Sb", "face": "(01-12)"}, "system": "monolayer WSSe (Se side down) on Sb(01-12)", "channel": "WSSe (Se side down)", "contact": "Sb", "contact_structure": "arsenic type", "contact_face": "(01-12)", "method": "One unstrained sheet on a slab of the contact, relaxed in r²SCAN+rVV10 by our DFT code, with 0.1 eV of Gaussian smearing, from a structure that the learned potential PET-MAD had chosen and relaxed. The Fermi level and the electrostatic potential are from r²SCAN+rVV10 single points in our DFT code. The work of separation is from r²SCAN+rVV10 single points on the whole and its two parts, in our DFT code. The free sheet's HSE06 band edges, from our DFT code, with corrections for spin–orbit coupling and the k-mesh from r²SCAN+rVV10 in VASP 6.6.1 (our patched build), are placed by the electrostatic potential at the sheet's innermost atoms. The values are the cells' weighted mean.", "check_against_measurements": {"summary": "Against published spectra of 18 monolayers on clean conductors (such as those of Bruix et al.), hole barriers were 0.20 eV off (root mean square, and 0.64 at worst), and the change from one channel to another 0.13 eV off, while three monolayer transistors' electron barriers (Xing et al. and Liu et al.) were 0.16 to 0.63 eV under the calculated ones. The change from one contact to another is much less sure: in those spectra it was 0.23 eV off, no better than predicting no change (0.20), and in devices, mostly of thicker flakes that were calculated as one sheet, it was 0.34 eV off against 0.42, a gain that rests on one laboratory's series, with only 5 of 14 large calculated changes measured at half their size or more. One more measured contact gave no result, as its relaxation didn't settle. A later comparison, with one spectrum each of MoSSe, WSSe, PtTe₂, phosphorene, arsenene and PbI₂ (such as that of Sakano et al.), was worse: their hole barriers were 0.38 eV off (0.73 for phosphorene), and a change of channel 0.41 eV, against 0.73 for predicting none. Beyond those, only the dichalcogenides of Mo and W, PtSe₂, InSe and GaSe were compared. The other properties, the metallic compounds and most of the other contacts weren't.", "properties": {"electron barrier": {"bar": "missed, with an error of 0.23 eV in a change of contact in spectra, against 0.20 for predicting no change, though it met the bar in devices and, over all the spectra, for a change of channel", "least_change_taken_as_resolved": "0.45 eV"}, "hole barrier": {"bar": "missed, with an error of 0.23 eV in a change of contact in spectra, against 0.20 for predicting no change, though it met the bar in devices and, over all the spectra, for a change of channel", "least_change_taken_as_resolved": "0.45 eV"}}, "failed": {"a barrier's change between two contacts, against spectra": "an error in a change of 0.23 eV, against a bar of 0.40 and 0.20 for predicting no change, though it beat that against devices"}}, "limits": "This is an ideal, clean and static contact to an undoped sheet, unlike a metal that is evaporated straight onto one. The free sheet's edges are moved rigidly, which leaves out the contact's screening of the gap and the mixing of their states. Barriers read from transistors can be far lower. Only pure Fe, Co and Ni have spin, and no charge density wave is looked for, though a contact's free top layer can relax into one. The sheet can shift one thin slab's work function by up to about 0.3 eV.", "notes": ["its edges are moved with the potential at its middle, so once carriers enter a band that lies on one side, the barriers can be off by about 0.3 eV"], "definitions": "The electron barrier is the sheet's conduction edge less the Fermi level, and the hole barrier the Fermi level less its valence edge. The spacing is between the two facing planes of atoms. The work of separation parts the two without letting either relax.", "free_sheet": {"structure": "Janus 2H", "lattice_A": [3.233, 3.233], "ionisation_energy_eV": 5.216, "electron_affinity_eV": 3.286}, "values": {"electron_barrier_eV": 0.936, "hole_barrier_eV": 0.994, "work_function_of_slab_underside_eV": 4.295, "vacuum_level_change_on_adding_sheet_eV": 0.652, "rigid_work_of_separation_J_per_m2": 0.341, "spacing_between_outer_planes_A": 3.505}, "cells": [{"contact_thickness": "8 planes", "contact_strains": [0.0249, -0.0348], "area_A2": 135.78, "weight": 0.5, "values": {"electron_barrier_eV": 0.852, "hole_barrier_eV": 1.078, "work_function_of_slab_underside_eV": 4.269, "vacuum_level_change_on_adding_sheet_eV": 0.592, "rigid_work_of_separation_J_per_m2": 0.328, "spacing_between_outer_planes_A": 3.486}, "largest_force_eV_per_A": 0.006, "structure_from_learned_potential": {"cell_A": [[-4.849, -8.4, 0.0], [11.315, -8.4, 0.0], [0.0, 0.0, 29.888]], "symbols": ["W", "S", "Se", "W", "S", "Se", "W", "S", "Se", "W", "S", "Se", "W", "S", "Se", "W", "S", "Se", "W", "S", "Se", "W", "S", "Se", "W", "S", "Se", "W", "S", "Se", "W", "S", "Se", "W", "S", "Se", "W", "S", "Se", "W", "S", "Se", "W", "S", "Se", "Sb", "Sb", "Sb", "Sb", "Sb", "Sb", "Sb", "Sb", "Sb", "Sb", "Sb", "Sb", "Sb", "Sb", "Sb", "Sb", "Sb", "Sb", "Sb", "Sb", "Sb", "Sb", "Sb", "Sb", "Sb", "Sb", "Sb", "Sb", "Sb", "Sb", "Sb", "Sb", "Sb", "Sb", "Sb", "Sb", "Sb", "Sb", "Sb", "Sb", "Sb", "Sb", "Sb", "Sb", "Sb", "Sb", "Sb", "Sb", "Sb", "Sb", "Sb", "Sb", "Sb", "Sb", "Sb", "Sb"], "positions_A": [[4.049, -22.27, 21.345], [4.045, -20.402, 22.872], [4.052, -20.408, 19.642], [2.433, -19.469, 21.337], [2.435, -17.603, 22.871], [2.431, -17.598, 19.646], [0.819, -16.664, 21.348], [0.826, -14.8, 22.879], [0.82, -14.794, 19.653], [8.9, -25.066, 21.359], [8.902, -23.2, 22.887], [8.907, -23.201, 19.661], [7.284, -22.268, 21.356], [7.277, -20.402, 22.883], [7.286, -20.407, 19.654], [5.663, -19.473, 21.345], [5.661, -17.603, 22.874], [5.667, -17.606, 19.65], [4.049, -16.667, 21.341], [4.055, -14.8, 22.87], [4.055, -14.8, 19.644], [2.439, -13.863, 21.344], [2.44, -12.002, 22.879], [2.432, -11.993, 19.648], [10.52, -22.267, 21.358], [10.517, -20.402, 22.887], [10.518, -20.4, 19.664], [8.896, -19.472, 21.357], [8.893, -17.603, 22.884], [8.9, -17.61, 19.659], [7.28, -16.67, 21.348], [7.28, -14.8, 22.873], [7.291, -14.809, 19.645], [5.669, -13.867, 21.337], [5.67, -12.003, 22.869], [5.665, -11.997, 19.64], [4.051, -11.068, 21.344], [4.056, -9.203, 22.879], [4.046, -9.194, 19.656], [12.135, -19.468, 21.357], [12.133, -17.602, 22.888], [12.13, -17.599, 19.664], [10.513, -16.67, 21.36], [10.512, -14.8, 22.882], [10.524, -14.81, 19.658], [-0.071, 0.184, 16.115], [2.463, -3.414, 16.118], [4.992, -7.022, 16.113], [7.543, -10.616, 16.112], [-1.241, -5.81, 16.113], [1.315, -9.419, 16.109], [3.848, -13.019, 16.116], [0.5, -12.221, 16.128], [7.887, -7.418, 16.126], [-0.881, -2.616, 16.122], [1.648, -6.218, 16.121], [4.206, -9.826, 16.122], [6.738, -13.416, 16.128], [-2.027, -8.615, 16.123], [-1.844, -8.841, 13.256], [0.697, -12.441, 13.256], [8.086, -7.641, 13.256], [-0.689, -2.842, 13.256], [1.851, -6.442, 13.256], [4.392, -10.041, 13.256], [6.932, -13.641, 13.256], [3.637, -12.79, 13.239], [6.177, -16.39, 13.239], [2.251, -3.19, 13.239], [4.792, -6.79, 13.239], [7.332, -10.39, 13.239], [-1.444, -5.59, 13.239], [1.097, -9.19, 13.239], [1.162, -9.283, 9.862], [3.702, -12.883, 9.862], [6.243, -16.483, 9.862], [2.317, -3.284, 9.862], [4.857, -6.883, 9.862], [7.397, -10.483, 9.862], [-1.378, -5.683, 9.862], [6.643, -13.232, 9.871], [-2.132, -8.432, 9.871], [0.408, -12.032, 9.871], [7.798, -7.232, 9.871], [-0.978, -2.432, 9.871], [1.562, -6.032, 9.871], [4.103, -9.632, 9.871], [4.168, -9.725, 7.014], [6.708, -13.325, 7.014], [-2.067, -8.525, 7.014], [0.473, -12.125, 7.014], [7.863, -7.325, 7.014], [-0.912, -2.525, 7.014], [1.628, -6.125, 7.014], [-1.667, -5.274, 7.0], [0.874, -8.874, 7.0], [3.414, -12.474, 7.0], [5.954, -16.073, 7.0], [2.028, -2.874, 7.0], [4.568, -6.474, 7.0], [7.108, -10.074, 7.0]]}, "structure_after_dft": {"cell_A": [[-4.849, -8.4, 0.0], [11.315, -8.4, 0.0], [0.0, 0.0, 29.888]], "symbols": ["W", "S", "Se", "W", "S", "Se", "W", "S", "Se", "W", "S", "Se", "W", "S", "Se", "W", "S", "Se", "W", "S", "Se", "W", "S", "Se", "W", "S", "Se", "W", "S", "Se", "W", "S", "Se", "W", "S", "Se", "W", "S", "Se", "W", "S", "Se", "W", "S", "Se", "Sb", "Sb", "Sb", "Sb", "Sb", "Sb", "Sb", "Sb", "Sb", "Sb", "Sb", "Sb", "Sb", "Sb", "Sb", "Sb", "Sb", "Sb", "Sb", "Sb", "Sb", "Sb", "Sb", "Sb", "Sb", "Sb", "Sb", "Sb", "Sb", "Sb", "Sb", "Sb", "Sb", "Sb", "Sb", "Sb", "Sb", "Sb", "Sb", "Sb", "Sb", "Sb", "Sb", "Sb", "Sb", "Sb", "Sb", "Sb", "Sb", "Sb", "Sb", "Sb", "Sb", "Sb", "Sb", "Sb"], "positions_A": [[4.052, -22.269, 21.389], [4.048, -20.399, 22.914], [4.052, -20.406, 19.681], [2.436, -19.465, 21.381], [2.442, -17.6, 22.914], [2.431, -17.596, 19.68], [0.824, -16.66, 21.395], [0.834, -14.797, 22.928], [0.816, -14.792, 19.695], [8.9, -25.064, 21.414], [8.902, -23.196, 22.94], [8.912, -23.201, 19.718], [7.285, -22.268, 21.402], [7.272, -20.402, 22.931], [7.292, -20.406, 19.695], [5.666, -19.469, 21.385], [5.659, -17.602, 22.918], [5.671, -17.6, 19.687], [4.052, -16.664, 21.381], [4.059, -14.798, 22.912], [4.059, -14.793, 19.684], [2.442, -13.861, 21.386], [2.442, -12.001, 22.923], [2.437, -11.99, 19.688], [10.524, -22.264, 21.411], [10.522, -20.398, 22.94], [10.51, -20.399, 19.713], [8.896, -19.472, 21.414], [8.895, -17.599, 22.937], [8.898, -17.613, 19.716], [7.281, -16.669, 21.399], [7.283, -14.797, 22.92], [7.291, -14.81, 19.688], [5.674, -13.863, 21.382], [5.675, -11.999, 22.915], [5.665, -11.991, 19.682], [4.054, -11.063, 21.394], [4.06, -9.199, 22.932], [4.046, -9.187, 19.713], [12.136, -19.466, 21.4], [12.131, -17.603, 22.936], [12.134, -17.598, 19.704], [10.515, -16.67, 21.405], [10.513, -14.799, 22.928], [10.523, -14.808, 19.698], [-0.064, 0.161, 15.96], [2.469, -3.445, 15.962], [4.995, -7.059, 15.96], [7.55, -10.646, 15.96], [-1.241, -5.829, 15.953], [1.317, -9.453, 15.957], [3.844, -13.059, 15.959], [0.498, -12.213, 16.214], [7.869, -7.419, 16.215], [-0.889, -2.596, 16.219], [1.627, -6.201, 16.204], [4.194, -9.828, 16.202], [6.721, -13.402, 16.217], [-2.034, -8.593, 16.202], [-1.844, -8.841, 13.319], [0.697, -12.441, 13.319], [8.086, -7.641, 13.319], [-0.689, -2.842, 13.319], [1.851, -6.442, 13.319], [4.392, -10.041, 13.319], [6.932, -13.641, 13.319], [3.637, -12.79, 13.066], [6.177, -16.39, 13.066], [2.251, -3.19, 13.066], [4.792, -6.79, 13.066], [7.332, -10.39, 13.066], [-1.444, -5.59, 13.066], [1.097, -9.19, 13.066], [1.162, -9.283, 9.732], [3.702, -12.883, 9.732], [6.243, -16.483, 9.732], [2.317, -3.284, 9.732], [4.857, -6.883, 9.732], [7.397, -10.483, 9.732], [-1.378, -5.683, 9.732], [6.643, -13.232, 9.992], [-2.132, -8.432, 9.992], [0.408, -12.032, 9.992], [7.798, -7.232, 9.992], [-0.978, -2.432, 9.992], [1.562, -6.032, 9.992], [4.103, -9.632, 9.992], [4.168, -9.725, 7.122], [6.708, -13.325, 7.122], [-2.067, -8.525, 7.122], [0.473, -12.125, 7.122], [7.863, -7.325, 7.122], [-0.912, -2.525, 7.122], [1.628, -6.125, 7.122], [-1.667, -5.274, 6.816], [0.874, -8.874, 6.816], [3.414, -12.474, 6.816], [5.954, -16.073, 6.816], [2.028, -2.874, 6.816], [4.568, -6.474, 6.816], [7.108, -10.074, 6.816]]}}, {"contact_thickness": "10 planes", "contact_strains": [0.0249, -0.0348], "area_A2": 135.78, "weight": 0.5, "values": {"electron_barrier_eV": 1.019, "hole_barrier_eV": 0.911, "work_function_of_slab_underside_eV": 4.32, "vacuum_level_change_on_adding_sheet_eV": 0.712, "rigid_work_of_separation_J_per_m2": 0.354, "spacing_between_outer_planes_A": 3.524}, "largest_force_eV_per_A": 0.019, "structure_from_learned_potential": {"cell_A": [[-4.849, -8.4, 0.0], [11.315, -8.4, 0.0], [0.0, 0.0, 32.99]], "symbols": ["W", "S", "Se", "W", "S", "Se", "W", "S", "Se", "W", "S", "Se", "W", "S", "Se", "W", "S", "Se", "W", "S", "Se", "W", "S", "Se", "W", "S", "Se", "W", "S", "Se", "W", "S", "Se", "W", "S", "Se", "W", "S", "Se", "W", "S", "Se", "W", "S", "Se", "Sb", "Sb", "Sb", "Sb", "Sb", "Sb", "Sb", "Sb", "Sb", "Sb", "Sb", "Sb", "Sb", "Sb", "Sb", "Sb", "Sb", "Sb", "Sb", "Sb", "Sb", "Sb", "Sb", "Sb", "Sb", "Sb", "Sb", "Sb", "Sb", "Sb", "Sb", "Sb", "Sb", "Sb", "Sb", "Sb", "Sb", "Sb", "Sb", "Sb", "Sb", "Sb", "Sb", "Sb", "Sb", "Sb", "Sb", "Sb", "Sb", "Sb", "Sb", "Sb", "Sb", "Sb", "Sb", "Sb", "Sb", "Sb", "Sb", "Sb", "Sb", "Sb", "Sb", "Sb", "Sb", "Sb", "Sb", "Sb", "Sb", "Sb"], "positions_A": [[4.047, -22.271, 24.447], [4.043, -20.404, 25.975], [4.05, -20.41, 22.744], [2.431, -19.471, 24.439], [2.433, -17.604, 25.973], [2.43, -17.599, 22.746], [0.817, -16.666, 24.447], [0.824, -14.802, 25.979], [0.819, -14.795, 22.754], [8.898, -25.067, 24.458], [8.9, -23.202, 25.987], [8.905, -23.202, 22.759], [7.283, -22.27, 24.456], [7.276, -20.404, 25.985], [7.283, -20.408, 22.754], [5.661, -19.475, 24.448], [5.66, -17.604, 25.976], [5.664, -17.609, 22.752], [4.047, -16.669, 24.443], [4.053, -14.802, 25.971], [4.053, -14.804, 22.744], [2.437, -13.865, 24.444], [2.438, -12.004, 25.98], [2.43, -11.995, 22.748], [10.518, -22.268, 24.457], [10.515, -20.404, 25.988], [10.516, -20.4, 22.766], [8.894, -19.474, 24.458], [8.891, -17.604, 25.986], [8.899, -17.611, 22.759], [7.279, -16.671, 24.449], [7.278, -14.802, 25.974], [7.29, -14.81, 22.745], [5.668, -13.869, 24.437], [5.667, -12.005, 25.97], [5.664, -11.998, 22.741], [4.049, -11.07, 24.444], [4.053, -9.205, 25.979], [4.045, -9.196, 22.756], [12.133, -19.47, 24.458], [12.132, -17.603, 25.99], [12.127, -17.601, 22.765], [10.51, -16.672, 24.462], [10.511, -14.802, 25.985], [10.521, -14.812, 22.761], [-0.056, 0.193, 19.235], [2.479, -3.411, 19.238], [5.006, -7.019, 19.228], [7.562, -10.61, 19.231], [-1.224, -5.802, 19.227], [1.331, -9.418, 19.22], [3.871, -13.012, 19.242], [0.49, -12.214, 19.196], [7.872, -7.407, 19.193], [-0.892, -2.605, 19.186], [1.637, -6.208, 19.189], [4.192, -9.82, 19.188], [6.73, -13.406, 19.198], [-2.043, -8.602, 19.192], [-1.844, -8.841, 16.26], [0.697, -12.441, 16.26], [8.086, -7.641, 16.26], [-0.689, -2.842, 16.26], [1.851, -6.442, 16.26], [4.392, -10.041, 16.26], [6.932, -13.641, 16.26], [3.637, -12.79, 16.269], [6.177, -16.39, 16.269], [2.251, -3.19, 16.269], [4.792, -6.79, 16.269], [7.332, -10.39, 16.269], [-1.444, -5.59, 16.269], [1.097, -9.19, 16.269], [1.162, -9.283, 13.138], [3.702, -12.883, 13.138], [6.243, -16.483, 13.138], [2.317, -3.284, 13.138], [4.857, -6.883, 13.138], [7.397, -10.483, 13.138], [-1.378, -5.683, 13.138], [6.643, -13.232, 13.09], [-2.132, -8.432, 13.09], [0.408, -12.032, 13.09], [7.798, -7.232, 13.09], [-0.978, -2.432, 13.09], [1.562, -6.032, 13.09], [4.103, -9.632, 13.09], [4.168, -9.725, 9.955], [6.708, -13.325, 9.955], [-2.067, -8.525, 9.955], [0.473, -12.125, 9.955], [7.863, -7.325, 9.955], [-0.912, -2.525, 9.955], [1.628, -6.125, 9.955], [-1.667, -5.274, 9.955], [0.874, -8.874, 9.955], [3.414, -12.474, 9.955], [5.954, -16.073, 9.955], [2.028, -2.874, 9.955], [4.568, -6.474, 9.955], [7.108, -10.074, 9.955], [7.174, -10.167, 7.03], [-1.601, -5.367, 7.03], [0.939, -8.967, 7.03], [3.479, -12.567, 7.03], [6.02, -16.166, 7.03], [2.094, -2.967, 7.03], [4.634, -6.567, 7.03], [1.339, -5.716, 7.0], [3.879, -9.316, 7.0], [6.42, -12.915, 7.0], [-2.356, -8.116, 7.0], [0.184, -11.716, 7.0], [7.574, -6.916, 7.0], [-1.201, -2.116, 7.0]]}, "structure_after_dft": {"cell_A": [[-4.849, -8.4, 0.0], [11.315, -8.4, 0.0], [0.0, 0.0, 32.99]], "symbols": ["W", "S", "Se", "W", "S", "Se", "W", "S", "Se", "W", "S", "Se", "W", "S", "Se", "W", "S", "Se", "W", "S", "Se", "W", "S", "Se", "W", "S", "Se", "W", "S", "Se", "W", "S", "Se", "W", "S", "Se", "W", "S", "Se", "W", "S", "Se", "W", "S", "Se", "Sb", "Sb", "Sb", "Sb", "Sb", "Sb", "Sb", "Sb", "Sb", "Sb", "Sb", "Sb", "Sb", "Sb", "Sb", "Sb", "Sb", "Sb", "Sb", "Sb", "Sb", "Sb", "Sb", "Sb", "Sb", "Sb", "Sb", "Sb", "Sb", "Sb", "Sb", "Sb", "Sb", "Sb", "Sb", "Sb", "Sb", "Sb", "Sb", "Sb", "Sb", "Sb", "Sb", "Sb", "Sb", "Sb", "Sb", "Sb", "Sb", "Sb", "Sb", "Sb", "Sb", "Sb", "Sb", "Sb", "Sb", "Sb", "Sb", "Sb", "Sb", "Sb", "Sb", "Sb", "Sb", "Sb", "Sb", "Sb", "Sb", "Sb"], "positions_A": [[4.05, -22.271, 24.431], [4.044, -20.402, 25.957], [4.053, -20.408, 22.723], [2.434, -19.467, 24.42], [2.435, -17.604, 25.957], [2.431, -17.595, 22.724], [0.819, -16.664, 24.434], [0.829, -14.8, 25.968], [0.819, -14.792, 22.74], [8.898, -25.067, 24.45], [8.902, -23.2, 25.978], [8.905, -23.204, 22.749], [7.284, -22.27, 24.444], [7.275, -20.403, 25.972], [7.284, -20.408, 22.736], [5.664, -19.472, 24.433], [5.66, -17.604, 25.962], [5.663, -17.607, 22.735], [4.05, -16.667, 24.429], [4.059, -14.799, 25.957], [4.054, -14.801, 22.728], [2.442, -13.864, 24.432], [2.442, -12.002, 25.967], [2.431, -11.994, 22.731], [10.52, -22.267, 24.446], [10.516, -20.402, 25.977], [10.514, -20.401, 22.748], [8.895, -19.473, 24.446], [8.888, -17.604, 25.974], [8.898, -17.611, 22.746], [7.278, -16.671, 24.434], [7.28, -14.801, 25.958], [7.289, -14.809, 22.723], [5.672, -13.866, 24.421], [5.672, -12.002, 25.954], [5.664, -11.995, 22.72], [4.052, -11.066, 24.432], [4.057, -9.203, 25.969], [4.044, -9.194, 22.744], [12.134, -19.469, 24.446], [12.131, -17.604, 25.981], [12.128, -17.601, 22.755], [10.511, -16.673, 24.452], [10.511, -14.8, 25.973], [10.522, -14.812, 22.749], [-0.066, 0.178, 19.214], [2.465, -3.427, 19.221], [4.988, -7.042, 19.21], [7.548, -10.633, 19.218], [-1.247, -5.814, 19.203], [1.318, -9.438, 19.202], [3.843, -13.04, 19.22], [0.5, -12.191, 19.17], [7.872, -7.394, 19.169], [-0.883, -2.576, 19.17], [1.635, -6.178, 19.164], [4.201, -9.803, 19.157], [6.726, -13.383, 19.168], [-2.034, -8.577, 19.16], [-1.844, -8.841, 16.257], [0.697, -12.441, 16.257], [8.086, -7.641, 16.257], [-0.689, -2.842, 16.257], [1.851, -6.442, 16.257], [4.392, -10.041, 16.257], [6.932, -13.641, 16.257], [3.637, -12.79, 16.276], [6.177, -16.39, 16.276], [2.251, -3.19, 16.276], [4.792, -6.79, 16.276], [7.332, -10.39, 16.276], [-1.444, -5.59, 16.276], [1.097, -9.19, 16.276], [1.162, -9.283, 13.151], [3.702, -12.883, 13.151], [6.243, -16.483, 13.151], [2.317, -3.284, 13.151], [4.857, -6.883, 13.151], [7.397, -10.483, 13.151], [-1.378, -5.683, 13.151], [6.643, -13.232, 13.075], [-2.132, -8.432, 13.075], [0.408, -12.032, 13.075], [7.798, -7.232, 13.075], [-0.978, -2.432, 13.075], [1.562, -6.032, 13.075], [4.103, -9.632, 13.075], [4.168, -9.725, 9.965], [6.708, -13.325, 9.965], [-2.067, -8.525, 9.965], [0.473, -12.125, 9.965], [7.863, -7.325, 9.965], [-0.912, -2.525, 9.965], [1.628, -6.125, 9.965], [-1.667, -5.274, 9.993], [0.874, -8.874, 9.993], [3.414, -12.474, 9.993], [5.954, -16.073, 9.993], [2.028, -2.874, 9.993], [4.568, -6.474, 9.993], [7.108, -10.074, 9.993], [7.174, -10.167, 7.088], [-1.601, -5.367, 7.088], [0.939, -8.967, 7.088], [3.479, -12.567, 7.088], [6.02, -16.166, 7.088], [2.094, -2.967, 7.088], [4.634, -6.567, 7.088], [1.339, -5.716, 7.02], [3.879, -9.316, 7.02], [6.42, -12.915, 7.02], [-2.356, -8.116, 7.02], [0.184, -11.716, 7.02], [7.574, -6.916, 7.02], [-1.201, -2.116, 7.02]]}}], "notes_on_the_results": {"notes": ["in the first cell, the slab no longer has its crystal's structure, since two of its planes that were built 0.21 Å apart have changed places, and lie 0.26 Å apart", "in the second cell, the slab no longer has its crystal's structure, since two of its planes that were built 0.21 Å apart are now nearly level (0.03 Å apart)", "the sheet is polar, so its ionisation energy and affinity are those of the side that faces the contact; on the free sheet's far side the vacuum level differs from that side's by +0.71 eV, in r²SCAN+rVV10"]}, "run_times": ["starting structure from the learned potential PET-MAD, 2 runs (101 to 115 atoms): 34 to 43 s each on 16 vCPUs (AMD EPYC).", "r²SCAN+rVV10 relaxation in our DFT code, 2 runs (101 to 115 atoms): 540 to 947 s each on 60 vCPUs (AMD EPYC).", "r²SCAN+rVV10 single point in our DFT code, 2 runs (101 to 115 atoms): 157 to 216 s each on 60 vCPUs (AMD EPYC).", "r²SCAN+rVV10 single points on the whole and its two parts in our DFT code, 2 runs (101 to 115 atoms): 222 to 265 s each on 60 vCPUs (AMD EPYC)."]}